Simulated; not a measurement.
{"formula": "YMg14Ga", "space_group": "P-6m2", "property": "optical response and colour of a metal", "method": {"name": "r²SCAN", "program": "dft", "known_error": "In our tests on 21 metals, its reflectance near 633 nm missed the measured one by 4 percentage points in the median, but by 19 to 28 in copper, TiN and AuAl₂, and in an earlier test by 38 in VN."}, "notes": ["The spectrum is that of independent particles, without local fields or spin–orbit coupling. The free electrons' damping isn't calculated, but taken as 0.1 eV. The transitions between bands are smeared by 0.1 eV, and their lifetimes, which would smooth peaks and dips, are left out.", "A reflectance is a flat surface's at normal incidence, and the colour is that of its mirror reflection in daylight. They and ε are means over polarisations. The film is free-standing and has that mean ε, and the sunlight is AM1.5G. The sphere is far smaller than the wavelength, and a value for a range is a mean over photon energy.", "The lowest plasmon is taken as the first energy at which ε₁ rises through zero with an ε₂ under 2, or under 5 if that zero is sharp. The strongest peak of energy loss can lie far higher. Over 8 eV ε₁ often grazes zero, so the plasmon can be many eV wide, and another zero could have counted. Its energy hasn't been tested against measurement."], "caution": "The crystal's structure or ground state is in some doubt; see the notes after the results.", "values": {"unscreened_plasma_energy_of_free_electrons_eV": 4.37, "least_unscreened_plasma_energy_over_polarisations_eV": 3.25, "polarisation_of_plasmon_and_onset": "across c", "lowest_plasmon_eV": 11.22, "interband_onset_eV": null, "reflectance_percent": {"450 nm": 81, "550 nm": 81, "633 nm": 83, "650 nm": 83}, "permittivity_at_633_nm": {"ε1": -26, "ε2": 15}, "interband_ε2": {"0.5 eV": 170, "0.75 eV": 112, "1 eV": 73, "1.25 eV": 42, "1.5 eV": 27, "2 eV": 14, "3 eV": 5.3, "5 eV": 1.2}, "plasmonic_quality_−ε1/ε2_at_633_nm": 1.7, "colour_CIELAB": {"L*": 92, "a*": 1, "b*": 0, "C*": 1}, "sunlight_absorbed_by_an_opaque_piece_percent": 17, "daylight_through_a_10_nm_film_percent": 22, "width_of_hyperbolic_range_eV": 0.0, "absorption_of_a_small_sphere_in_water_um2_per_um3": {"400 to 700 nm": 9.4, "700 to 1350 nm": 1.9}, "mean_interband_ε2_from_800_to_2500_nm": 78}, "structure": {"cell": {"a": 6.424, "c": 10.236}, "sites": [["Y", "1a", 0, 0, 0], ["Mg", "2h", "1/3", "2/3", 0.2392], ["Mg", "3j", 0.5067, 0.4933, 0], ["Mg", "3k", 0.4963, 0.5037, 0.5], ["Mg", "6n", 0.8356, 0.1644, 0.2607], ["Ga", "1b", 0, 0, 0.5]], "relaxed_in": "r²SCAN", "starting_structure": "a calculated one from the Alexandria database"}, "ground_state": {"method": "r²SCAN", "program": "dft", "energy_above_hull_meV_per_atom": 96, "magnetic_order": "none"}, "notes_on_the_results": {"notes": ["The free electrons' plasma energy is 4.37 eV (4.8 across c and 3.3 along c). The plasmon is given for light polarised across c, where the crystal conducts best. With the transitions between bands, the lowest plasmon lies at 11.22 eV, where that polarisation's ε₁ rises through zero and ε₂, with the free electrons' part, is 0.10.", "For light polarised across c, the ε₂ of the transitions between bands is already over 1 at 0.3 eV, the lowest energy that is looked at, so no onset is given. A clear window, in which it stays under 1 just above the plasmon, is looked for only where the plasmon lies under 5 eV.", "At 633 nm, depending on the polarisation, it reflects 82% across c and 84% along c, a contrast of 3 points by the unrounded values.", "The absorption of a small sphere of it in water has no strong, clear peak between 0.5 and 5 eV, but rises to 306 μm² per μm³ by 5 eV. The sphere's plasmon needs ε₁ near −3.5 and a small ε₂.", "From 0.3 eV, the lowest energy that is looked at, to 0.63 eV, ε₁ is negative for one polarisation and positive for another. But to count as hyperbolic it has to be larger in size than ε₂ in both, and no such range is 0.05 eV wide. Within that stretch it comes nearest at 0.55 eV, where ε is −108 + 173i across c and 13 + 162i along c.", "The remaining notes are on the crystal's structure and ground state.", "Another structure of this formula, one from the Materials Project in space group Amm2, lies 26 meV per atom below the crystal."]}, "run_times": {"this_property": ["r²SCAN single point with independent-particle optics (16 atoms, 245 k-points, 195 bands, k·p interpolation between the k-points): 4.0 min on 4 vCPUs (Intel Xeon)."]}}